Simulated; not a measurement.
{"formula": "Ba2Pt4Ga3Al", "space_group": "P-4m2", "property": "plasma frequency and Fermi velocity", "method": {"name": "r²SCAN", "program": "The DFT code and BoltzTraP2 26.3.1", "known_error": "In our tests on 28 metals, its plasma frequencies missed the measured ones by 13% in the median and were mostly too high, most of all in the magnets Fe and FeSn, at 1.7 and 2.6 times the measured."}, "notes": ["BoltzTraP2 interpolated the bands from 252 irreducible k-points. The sums over the Fermi surface are at 300 K, without spin–orbit coupling. The plasma frequency is Drude's, unscreened. All electrons are taken to have one mean free path λ, which isn't calculated. Correlations that make electrons heavier are left out."], "structure": {"cell": {"a": 4.459, "c": 10.567}, "sites": [["Ba", "2g", 0, 0.5, 0.245], ["Pt", "1a", 0, 0, 0], ["Pt", "1b", 0.5, 0.5, 0], ["Pt", "2g", 0, 0.5, 0.6234], ["Ga", "1c", 0.5, 0.5, 0.5], ["Ga", "2g", 0, 0.5, 0.8811], ["Al", "1d", 0, 0, 0.5]], "relaxed_in": "r²SCAN", "starting_structure": "a calculated one from the Alexandria database"}, "values": {"plasma_frequency_eV": 4.51, "rms_fermi_velocity_1e5_m_per_s": 5.89, "resistivity_times_mean_free_path_1e-16_ohm_m2": 15.0, "lowest_plasma_frequency_eV": 2.86, "highest_plasma_frequency_eV": 5.14, "resistivity_times_mean_free_path_along_best_axis_1e-16_ohm_m2": 11.4, "resistivity_times_mean_free_path_along_worst_axis_1e-16_ohm_m2": 40.6}, "ground_state": {"method": "r²SCAN", "program": "dft", "energy_above_hull_meV_per_atom": 66, "magnetic_order": "none"}, "notes_on_the_results": {"notes": ["The plasma frequency is 5.14 eV in the ab plane and 2.86 along c, with a root mean square of 4.51. On their own k-mesh, these sums have 0.47 states per eV and atom at the Fermi level.", "The resistivity times λ is 11.4 × 10⁻¹⁶ Ω m² in the ab plane and 40.6 along c, with a harmonic mean of 15.0."]}, "run_times": {"this_property": ["r²SCAN single point with band energies (10 atoms, 256 k-points, bands at 50 k-points): 34 s on 4 vCPUs (AMD EPYC).", "r²SCAN single point with band energies, 4 runs (10 atoms, 256 k-points): from 16 s (bands at 105 k-points) to 42 s (bands at 320 k-points) on 16 vCPUs (AMD EPYC), summing to 1.9 min.", "BoltzTraP2, band interpolation and Boltzmann transport, 3 runs (10 atoms, 10 bands): from 5 s (50 irreducible k-points) to 7 s (252 irreducible k-points) on 4 vCPUs (AMD EPYC), summing to 17 s.", "Together these used 34 vCPU-minutes."]}}